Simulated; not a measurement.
{"formula": "FrTi2Cl7", "space_group": "P2_1/m", "property": "effective masses", "method": {"name": "r²SCAN+U+rVV10 without spin–orbit coupling or phonons, as the bare bands' conductivity masses, averaged over each edge's carriers at 300 K", "program": "The DFT code and BoltzTraP2 26.3.1"}, "notes": ["A carrier's mass is the harmonic mean over directions.", "The distance to the next band is the least at one k-point, among the states within 0.1 eV of the edge.", "The moments are held in their order, which a real crystal may have lost at 300 K. Another order, even of nearly the same energy, can halve or double a heavy mass.", "Values are capped at 50 mₑ. A heavier mass is only rough, and the interpolation's noise can make it far too light.", "These masses can depend strongly on the U, and with the same U two codes differed by a quarter in one of our tests. Real carriers in such a crystal may hop as small polarons, which are left out.", "Coordinates of k are in the reciprocal axes of the conventional cell.", "The remaining notes are on the crystal's structure and ground state.", "Nearly all the compounds of Fr from which the hull is built are copies of like elements' compounds, so a missing competing phase is likelier than usual.", "In our tests on five chlorides and bromides, the gap in r²SCAN with a U was up to 1.5 eV too narrow.", "r²SCAN+U+rVV10 can choose the wrong magnetic order, or give one to a crystal that really has none.", "A U can give moments to a compound with one d electron that really has none, as it does the metal SrVO₃, and VO₂, whose ions really pair."], "caution": "Some of these results are doubtful; see the notes after them.", "values": {"electron_mass_mₑ": 24, "electron_masses_by_direction_mₑ": {"along c": 9.7, "along a": "over 50", "along b": "over 50"}, "electron_density_of_states_mass_mₑ": 13, "effective_density_of_conduction_states_at_300_K_per_cm3": 1.1e+21, "conduction_bottom_at": "zone-boundary point k = (0.5, 0.5, 0)", "distance_to_the_next_conduction_band_of_its_spin_eV": 0.1, "hole_mass_mₑ": "over 50", "hole_masses_by_direction_mₑ": {"along b": 47, "at 9° from a": "over 50", "at 9° from the normal to the ab plane": "over 50"}, "hole_density_of_states_mass_mₑ": 26, "effective_density_of_valence_states_at_300_K_per_cm3": 3.4e+21, "valence_top_at": "zone-boundary point k = (0, 0, 0.5)", "distance_to_the_next_valence_band_of_its_spin_eV": 0.01}, "structure": {"cell": {"a": 6.306, "b": 11.75, "c": 7.297, "beta": 91.09}, "sites": [["Fr", "2e", 0.0584, 0.25, 0.3617], ["Ti", "4f", 0.4066, 0.1105, 0.8556], ["Cl", "2e", 0.1092, 0.25, 0.8635], ["Cl", "2e", 0.5643, 0.25, 0.6416], ["Cl", "2e", 0.5532, 0.25, 0.088], ["Cl", "4f", 0.2549, 0.0048, 0.6282], ["Cl", "4f", 0.2654, 0.5011, 0.1096]], "relaxed_in": "r²SCAN+U+rVV10 (U = 1.4 eV on Ti)", "starting_structure": "a guess, made by putting other elements into another crystal's structure, with its cell estimated from like compounds, by learned potentials and a fit to DFT's volumes"}, "ground_state": {"method": "r²SCAN+U+rVV10", "program": "dft", "energy_above_hull_meV_per_atom": 7, "magnetic_order": "antiferromagnetic"}, "notes_on_the_results": {"notes": ["The conduction band comes within 0.02 eV of its bottom at Γ too.", "Electrons, whose edge lies at the zone-boundary point k = (0.5, 0.5, 0): 9.65 mₑ along c, 72 along a and 100 along b, with a harmonic mean of 23.6. Their band comes within 0.02 eV of that edge at Γ, where the gap counts as direct. Their density-of-states mass, with all bands and valleys, is 12.5 mₑ. At the edge's own wavevector, the next band of its spin lies 0.17 eV higher. Among the states within 0.1 eV of the edge, that vertical distance falls to about 0.10 eV.", "The valence band comes within 0.02 eV of its top at Γ too.", "Holes, whose edge lies at the zone-boundary point k = (0, 0, 0.5): 46.6 mₑ along b, 230 at 9° from a and 940 at 9° from the normal to the ab plane, with a harmonic mean of 110. Their band comes within 0.02 eV of that edge at Γ, where the gap counts as direct. Their density-of-states mass, with all bands and valleys, is 26.5 mₑ. At the edge's own wavevector, the next band of its spin lies 0.04 eV lower. Among the states within 0.1 eV of the edge, that vertical distance falls to about 0.01 eV.", "The remaining notes are on the crystal's structure and ground state.", "The crystal lies 7 meV per atom above another structure of this formula, one built by analogy with a form of CsTi₂Cl₇, in space group P2/c."], "on_the_method": {"known_error": "We have no test on magnets or on bands as narrow as its electrons' and holes', whose masses depend strongly on the functional and the U, and whose real carriers often hop as small polarons."}}, "run_times": {"this_property": ["r²SCAN+U+rVV10 single point with band energies, 4 runs (20 atoms, 72 k-points, spin-polarised): from 2.9 min (bands at 48 k-points) to 8.3 min (bands at 320 k-points) on 16 vCPUs, summing to 19 min.", "BoltzTraP2, band interpolation and Boltzmann transport (20 atoms, 12 bands, 50 irreducible k-points): 5 s on 4 vCPUs (Intel Xeon).", "Together these used 5.1 vCPU-hours."]}}